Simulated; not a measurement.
{"formula": "KNbO3", "space_group": "R3m", "property": "second-order optical susceptibility", "method": {"name": "r²SCAN perturbation theory to third order, for the electrons at low frequency with the ions held", "program": "The DFT code, with our own scripts for the figures over directions", "known_error": "In our tests on 17 crystals with gaps over 1.5 eV in r²SCAN, a main entry was typically 15% from the one measured with infrared light and at worst 3 times it, in NaNO₂, and small entries were far rougher."}, "notes": ["The response has local fields but no excitons, and keeps r²SCAN's own gap, which is about 2.7 eV on its k-mesh, though a mesh can miss the band edges.", "d is half of χ⁽²⁾, in Voigt's notation with x along a and z along c. Symmetry, and Kleinman's at low frequency, gives the entries that aren't listed, and all change sign in the inverted crystal.", "A powder's d is Kurtz and Perry's root mean square over orientations, which ignores phase matching. The largest d is a size, without its sign.", "The remaining notes are on the crystal's structure and ground state.", "The gap in r²SCAN is typically 20 to 30% too narrow, by our tests."], "values": {"powder_d_pm_per_V": 16.7, "largest_d_with_pump_and_harmonic_polarised_alike_pm_per_V": 21.5, "light_polarised_for_that_d": "at θ = 44° from z and φ = 30° from x", "d_pm_per_V": {"d33": 18.5, "d31": 12.4, "d22": -5.35}, "refractive_indices_for_light_polarised": {"across c": 2.239, "along c": 2.142}, "miller_ratio_pm_per_V": 0.288}, "measured": ["Measured on KNbO3 (perovskite, Amm2): refractive index 2.33 (single crystal, at 514 nm, in the basal plane, 298 K).", "Measured on KNbO3 (Amm2): refractive index 2.17 (single crystal, along c, n3).", "Measured on KNbO3 (Amm2): refractive index 2.17 (single crystal, at 633 nm, along c)."], "structure": {"cell": {"a": 5.68, "c": 6.985}, "sites": [["K", "3a", 0, 0, 0], ["Nb", "3a", 0, 0, 0.4877], ["O", "9b", 0.1656, 0.8344, 0.3499]], "relaxed_in": "r²SCAN", "starting_structure": "a calculated one from the Materials Project"}, "ground_state": {"method": "r²SCAN", "program": "dft", "energy_above_hull_meV_per_atom": 0, "magnetic_order": "none"}, "notes_on_the_results": {"notes": ["Miller's ratio is the powder's d over the cube of the mean linear susceptibility. The run bounds its own numerical error at 0.01 pm/V in an entry of d."]}, "run_times": {"this_property": ["r²SCAN DFPT Raman tensors and χ⁽²⁾ with their ground state (5 atoms, 4×4×4 k-mesh, 8×8×8 k-mesh for the density and further k-points of its own for the field's response): 28 s on 16 vCPUs (AMD EPYC)."]}}